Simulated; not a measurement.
{"formula": "Sc2TaC3", "space_group": "C2/m", "property": "electric field gradients and quadrupole couplings", "method": {"name": "r²SCAN", "program": "dft", "known_error": "In our tests on 74 crystals, 83 quadrupole couplings of various elements lay typically 10% from the measured ones, and within 25% four times in five, though small ones can be far off."}, "notes": ["The gradients are for atoms at rest. Vzz is the tensor's principal value of largest size. A coupling is the size of eQVzz/h, for the isotope's tabulated quadrupole moment Q (Stone, IAEA, INDC(NDS)-0833, 2021). A site's number counts its element's sites in the structure's order.", "Spin–orbit coupling is left out, which can move the gradients at and beside Ta. In our tests it moved some heavy elements' by next to nothing, and Bi's in Bi₂Se₃ by over half."], "caution": "Some of these results are doubtful; see the notes after them.", "structure": {"cell": {"a": 5.599, "b": 9.697, "c": 5.627, "beta": 109.47}, "sites": [["Sc", "2a", 0, 0, 0], ["Sc", "2d", 0, 0.5, 0.5], ["Sc", "4g", 0, 0.3344, 0], ["Ta", "4h", 0, 0.1675, 0.5], ["C", "4i", 0.2341, 0, 0.7382], ["C", "8j", 0.2485, 0.1727, 0.2642]], "relaxed_in": "r²SCAN", "starting_structure": "a calculated one from the Alexandria database"}, "values": {"sites": {"Sc1": {"Vzz_1e21_V_per_m2": -1.96, "asymmetry": 0.01, "Vzz_axis": "towards a neighbouring C", "isotope": "45Sc", "quadrupole_coupling_size_MHz": 10.4, "highest_NQR_line_MHz": 2.23}, "Sc2": {"Vzz_1e21_V_per_m2": 0.35, "asymmetry": 0.98, "isotope": "45Sc", "quadrupole_coupling_size_MHz": 1.87, "highest_NQR_line_MHz": 0.36}, "Sc3": {"Vzz_1e21_V_per_m2": 1.06, "asymmetry": 0.45, "Vzz_axis": "towards a neighbouring C", "isotope": "45Sc", "quadrupole_coupling_size_MHz": 5.62, "highest_NQR_line_MHz": 1.18}, "Ta": {"Vzz_1e21_V_per_m2": -3.68, "asymmetry": 0.09, "isotope": "181Ta", "quadrupole_coupling_size_MHz": 282, "highest_NQR_line_MHz": 60.4}, "C1": {"Vzz_1e21_V_per_m2": 0.32, "asymmetry": 0.21}, "C2": {"Vzz_1e21_V_per_m2": 0.19, "asymmetry": 0.56}}}, "ground_state": {"method": "r²SCAN", "program": "dft", "energy_above_hull_meV_per_atom": 69, "magnetic_order": "none"}, "notes_on_the_results": {"notes": ["At Ta, C1 and C2, a coarser mesh of k-points may change the gradient by up to a quarter, or by 0.04 × 10²¹ V/m² where it is small.", "Where the asymmetry is near 1, Vzz's sign and axis say little."]}, "run_times": {"this_property": ["r²SCAN single point with electric field gradients, 2 runs (12 atoms): 9 s (600 k-points) and 13 s (1,584 k-points) on 16 vCPUs (AMD EPYC)."]}}